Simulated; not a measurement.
{"formula": "Lu3Ir", "space_group": "Pnma", "property": "Bader charges", "method": {"name": "r²SCAN, with Bader's analysis of the density", "program": "our DFT code", "known_error": "In our tests on over 100 crystals, our DFT code's and VASP's mean charges of an element differed by 0.01 e in the median, and by about 0.3 e at most, in perchlorates, where our DFT code's match a calculation with all the electrons."}, "notes": ["Sites are numbered by element in the order of the structure's list, and are given only where an element's atoms differ by 0.05 e or more.", "A Bader charge is not an oxidation state: in a salt it's usually smaller, and in an alloy it also counts how the atoms share the space.", "Our own script averages the atoms' charges, and gives any maximum of the density on a bond between two like atoms of a non-metal or metalloid to those atoms.", "Electrons between the atoms, as in an electride, count as an atom's unless the density has a maximum there.", "The values leave out spin–orbit coupling."], "values": {"mean_charges_e": {"Lu": 1.04, "Ir": -3.11}, "charges_of_unlike_sites_e": {"Lu1": 0.92, "Lu2": 1.1}, "mean_basin_volumes_Å3": {"Lu": 20.5, "Ir": 36.5}}, "structure": {"cell": {"a": 7.08, "b": 8.796, "c": 6.298}, "sites": [["Lu", "4c", 0.0333, 0.25, 0.1153], ["Lu", "8d", 0.1765, 0.059, 0.6775], ["Ir", "4c", 0.3907, 0.25, 0.9694]], "relaxed_in": "r²SCAN", "starting_structure": "a calculated one from the Materials Project"}, "ground_state": {"method": "r²SCAN", "program": "our DFT code", "energy_above_hull_meV_per_atom": 0, "magnetic_order": "none"}, "run_times": {"this_property": ["Our DFT code, r²SCAN single point with Bader charges (16 atoms, 240 k-points): 41 s on 16 vCPUs (AMD EPYC)."]}}